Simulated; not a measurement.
{"formula": "Na3Y2MnSe6", "space_group": "C2/m", "property": "plasma frequency and Fermi velocity", "method": {"name": "r²SCAN", "program": "The DFT code and BoltzTraP2 26.3.1", "known_error": "In our tests on 28 metals, its plasma frequencies missed the measured ones by 13% in the median and were mostly too high, most of all in the magnets Fe and FeSn, at 1.7 and 2.6 times the measured."}, "notes": ["BoltzTraP2 interpolated the bands from 595 irreducible k-points. The sums over the Fermi surface are at 300 K, without spin–orbit coupling. The plasma frequency is Drude's, unscreened. All electrons are taken to have one mean free path λ, which isn't calculated. Correlations that make electrons heavier are left out.", "These are the figures of the magnetic order that is given, and can change much with that order.", "The remaining notes are on the crystal's structure and ground state.", "Without a U, r²SCAN can turn an insulating sulfide or selenide with moments into a metal, as r²SCAN did GaV₄S₈ in our tests, though most such metals had no gap in HSE06 either.", "r²SCAN can give a metal moments that are too large, or that the real one lacks, and can choose the wrong order."], "structure": {"cell": {"a": 6.941, "b": 12.164, "c": 7.277, "beta": 108.19}, "sites": [["Na", "2a", 0, 0, 0], ["Na", "4g", 0, 0.331, 0], ["Y", "4h", 0, 0.1688, 0.5], ["Mn", "2d", 0, 0.5, 0.5], ["Se", "4i", 0.2682, 0, 0.7144], ["Se", "8j", 0.2374, 0.3412, 0.7293]], "relaxed_in": "r²SCAN", "starting_structure": "a calculated one from the Alexandria database"}, "values": {"plasma_frequency_eV": 0.56, "rms_fermi_velocity_1e5_m_per_s": 1.53, "resistivity_times_mean_free_path_1e-16_ohm_m2": 260, "lowest_plasma_frequency_eV": 0.36, "highest_plasma_frequency_eV": 0.63, "resistivity_times_mean_free_path_along_best_axis_1e-16_ohm_m2": 197, "resistivity_times_mean_free_path_along_worst_axis_1e-16_ohm_m2": 557, "spin_polarisation_of_current_percent": 100}, "ground_state": {"method": "r²SCAN", "program": "dft", "energy_above_hull_meV_per_atom": 41, "magnetic_order": "ferromagnetic"}, "notes_on_the_results": {"notes": ["The plasma frequency is 0.36 eV at 5° from [10−1] and 0.63 across that direction, with a root mean square of 0.56.", "The resistivity times λ is 197 × 10⁻¹⁶ Ω m² along b, 214 at 2° from [101] and 557 at 4° from [10−1], with a harmonic mean of 260.", "The mean plasma frequency is 0.56 eV for the majority spin and 0.00 eV for the minority spin, which add in squares. In these sums the two spins have 0.12 and 0.00 states per eV and atom. With one relaxation time, the current's spin polarisation is 100%, in favour of the majority spin.", "The remaining notes are on the crystal's structure and ground state.", "The ground state's Fermi level lies about 0.3 eV below a gap of about 1.3 eV, with 1 hole between them for every 12 atoms."]}, "run_times": {"this_property": ["r²SCAN single point with band energies, 5 runs (12 atoms, 288 k-points, spin-polarised): from 43 s (bands at 88 k-points) to 87 s (bands at 320 k-points) on 16 vCPUs (Intel Xeon), summing to 5.2 min.", "BoltzTraP2, band interpolation and Boltzmann transport, 3 runs (12 atoms, 6 bands): from 2 s (88 irreducible k-points) to 2 s (595 irreducible k-points) on 4 vCPUs (AMD EPYC), summing to 6 s.", "Together these used 83 vCPU-minutes."]}}